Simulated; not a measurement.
{"formula": "Hf3Pd4Bi4", "space_group": "I-42m", "property": "Bader charges", "method": {"name": "r²SCAN, with Bader's analysis of the density", "program": "our DFT code", "known_error": "In our tests on over 100 crystals, our DFT code's and VASP's mean charges of an element differed by 0.01 e in the median, and by about 0.3 e at most, in perchlorates, where our DFT code's match a calculation with all the electrons."}, "notes": ["Sites are numbered by element in the order of the structure's list, and are given only where an element's atoms differ by 0.05 e or more.", "A Bader charge is not an oxidation state: in a salt it's usually smaller, and in an alloy it also counts how the atoms share the space.", "Our own script averages the atoms' charges, and gives any maximum of the density on a bond between two like atoms of a non-metal or metalloid to those atoms.", "The values leave out spin–orbit coupling.", "The remaining notes are on the crystal's structure and ground state.", "Without spin–orbit coupling, the gap in r²SCAN of a compound of Pb, Bi or Po can be far wider than the real one, as it is in PbTe and Bi₂Te₃."], "structure": {"cell": {"a": 6.47, "c": 12.633}, "sites": [["Hf", "2a", 0, 0, 0], ["Hf", "4d", 0, 0.5, 0.25], ["Pd", "8i", 0.2327, 0.2327, 0.1304], ["Bi", "4c", 0, 0.5, 0], ["Bi", "4e", 0, 0, 0.2689]], "relaxed_in": "r²SCAN", "starting_structure": "a calculated one from the Open Quantum Materials Database"}, "values": {"mean_charges_e": {"Hf": 1.7, "Pd": -1.07, "Bi": -0.2}, "charges_of_unlike_sites_e": {"Bi1": -0.29, "Bi2": -0.11}, "mean_basin_volumes_Å3": {"Hf": 15.9, "Pd": 23.4, "Bi": 30.8}}, "ground_state": {"method": "r²SCAN", "program": "our DFT code", "energy_above_hull_meV_per_atom": 0, "magnetic_order": "none"}, "run_times": {"this_property": ["Our DFT code, r²SCAN single point with Bader charges (11 atoms, 147 k-points): 38 s on 4 vCPUs (AMD EPYC)."]}}